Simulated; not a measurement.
{"material": "amorphous Ta₀.₉Y₀.₁O₂.₄ on GaN", "family": "amorphous insulators on GaN and silicon carbide", "design": {"channel": "GaN", "host": "Ta", "guest": "Y", "share": 0.1, "nitrogen": 0}, "what": "one periodic stack of amorphous Ta₀.₉Y₀.₁O₂.₄ and GaN(0001), with two interfaces", "formula": "Ga120Ta27Y3H18N120O81", "method": "Quenched from the melt with the learned potential PET-MAD, and partly relaxed in r²SCAN with the channel's inner planes held. The barriers use this stack's line-up, HSE06 edges for the channel, and dielectric-dependent PBE0 edges for the vibrating glass. The channel is two mirrored halves, whose backs are capped with hydrogen and face each other across a gap.", "check_against_measurements": {"summary": "Barriers for holes were compared with 18 photoemission values from three groups, mostly of simple oxides on GaN. A change of insulator within one group's values was 0.63 eV off, against 1.03 eV for predicting no change, but among the metal oxides alone it was hardly better than predicting no change. Barriers for electrons failed the same check (1.6 eV off, no better than no change), and oxynitrides, the interface's own dipole and the other properties are unchecked.", "properties": {"barrier for holes": {"bar": "missed, with an error in a change of 0.63 eV, where 0.5 was allowed and predicting no change gives 1.03", "least_change_taken_as_resolved": "0.65 eV"}}, "failed": {"barrier for electrons": "an error in a change of 1.63 eV, against a bar of 0.50 and 1.60 for predicting no change"}}, "known_limit": "Against 12 measured cases on GaN and SiC, ten of this method's conduction edges were within about 0.8 eV, as often high as low. MgO's was about 3 eV too low, and that of an oxide of Al and Ti 1.5 eV too high. So a change in the barrier for electrons between insulators was no better than predicting none.", "caveats": ["By our own rule, a cell is partly crystallised if its cations' strongest Bragg peak is over half a perfect crystal's. Glassy ones have 0.15 to 0.4 of it, and some lie between.", "The hybrid's gaps of these glasses can miss those of real films by about 2 eV either way. Silica's is 9.9 eV against a measured 8.9 (Afanas'ev and Stesmans, 2000), and MgO's barriers on GaN are 2.3 eV for holes and 0.1 for electrons, against a measured 1.2 and 2.8 (Supardan and colleagues, 2019)."], "against_photoemission": "This very pair wasn't compared. In the check's Ta₂O₅ on GaN, the insulator's conduction edge over the channel's valence edge is 0.78 eV above one group's measured value, and the barrier for holes is 0.44 eV above one group's measured value. This design may miss by another amount.", "quench_ps": 13.8, "partly_crystallised": false, "strongest_bragg_peak_of_the_cations": 0.265, "barriers_ev": {"electrons": 1.486, "holes": 0.927}, "r2scan_gap_at_one_k_point_ev": 1.954, "largest_force_left_ev_angstrom": 0.493, "structure_from_learned_potential": {"lattice_angstrom": [[9.567, 5.524, 0.0], [-9.567, 5.524, 0.0], [0.0, 0.0, 47.379]], "sites_fractional": [["Ga", 0.0048, 0.5009, 0.5931], ["Ga", 0.1694, 0.835, 0.5917], ["Ga", 0.0017, 0.0029, 0.5908], ["Ga", 0.1696, 0.3348, 0.5917], ["Ga", 0.3408, 0.6721, 0.5941], ["Ga", 0.3322, 0.1644, 0.5921], ["Ga", 0.5022, 0.5017, 0.5929], ["Ga", 0.67, 0.8403, 0.5911], ["Ga", 0.5002, 0.0012, 0.5923], ["Ga", 0.671, 0.3363, 0.5919], ["Ga", 0.8349, 0.6722, 0.5907], ["Ga", 0.8404, 0.1709, 0.593], ["N", 0.1712, 0.6678, 0.5798], ["N", 0.3355, 0.0017, 0.5779], ["N", 0.1699, 0.1696, 0.5781], ["N", 0.3367, 0.5032, 0.5795], ["N", 0.5018, 0.8372, 0.578], ["N", 0.5014, 0.3333, 0.5792], ["N", 0.6651, 0.6697, 0.5784], ["N", 0.8355, 0.0048, 0.5773], ["N", 0.6707, 0.1688, 0.5801], ["N", 0.839, 0.5042, 0.5789], ["N", 0.0031, 0.8356, 0.5783], ["N", 0.0039, 0.3356, 0.5781], ["Ga", 0.1676, 0.6665, 0.5382], ["Ga", 0.3339, 0.0004, 0.5373], ["Ga", 0.1672, 0.1672, 0.5373], ["Ga", 0.334, 0.501, 0.538], ["Ga", 0.4999, 0.8337, 0.5374], ["Ga", 0.4999, 0.3332, 0.5378], ["Ga", 0.6658, 0.667, 0.5373], ["Ga", 0.8333, 0.0008, 0.537], ["Ga", 0.6674, 0.1665, 0.5381], ["Ga", 0.8347, 0.5004, 0.5376], ["Ga", 0.0007, 0.8338, 0.5373], ["Ga", 0.0002, 0.3333, 0.5374], ["N", 0.0, 0.5, 0.5239], ["N", 0.1667, 0.8333, 0.5239], ["N", 0.0, 0.0, 0.5239], ["N", 0.1667, 0.3333, 0.5239], ["N", 0.3333, 0.6667, 0.5239], ["N", 0.3333, 0.1667, 0.5239], ["N", 0.5, 0.5, 0.5239], ["N", 0.6667, 0.8333, 0.5239], ["N", 0.5, 0.0, 0.5239], ["N", 0.6667, 0.3333, 0.5239], ["N", 0.8333, 0.6667, 0.5239], ["N", 0.8333, 0.1667, 0.5239], ["Ga", 0.0, 0.5, 0.4826], ["Ga", 0.1667, 0.8333, 0.4826], ["Ga", 0.0, 0.0, 0.4826], ["Ga", 0.1667, 0.3333, 0.4826], ["Ga", 0.3333, 0.6667, 0.4826], ["Ga", 0.3333, 0.1667, 0.4826], ["Ga", 0.5, 0.5, 0.4826], ["Ga", 0.6667, 0.8333, 0.4826], ["Ga", 0.5, 0.0, 0.4826], ["Ga", 0.6667, 0.3333, 0.4826], ["Ga", 0.8333, 0.6667, 0.4826], ["Ga", 0.8333, 0.1667, 0.4826], ["N", 0.1667, 0.6667, 0.4691], ["N", 0.3333, 1.0, 0.4691], ["N", 0.1667, 0.1667, 0.4691], ["N", 0.3333, 0.5, 0.4691], ["N", 0.5, 0.8333, 0.4691], ["N", 0.5, 0.3333, 0.4691], ["N", 0.6667, 0.6667, 0.4691], ["N", 0.8333, 1.0, 0.4691], ["N", 0.6667, 0.1667, 0.4691], ["N", 0.8333, 0.5, 0.4691], ["N", 0.0, 0.8333, 0.4691], ["N", 1.0, 0.3333, 0.4691], ["Ga", 0.1667, 0.6667, 0.4277], ["Ga", 0.3333, 1.0, 0.4277], ["Ga", 0.1667, 0.1667, 0.4277], ["Ga", 0.3333, 0.5, 0.4277], ["Ga", 0.5, 0.8333, 0.4277], ["Ga", 0.5, 0.3333, 0.4277], ["Ga", 0.6667, 0.6667, 0.4277], ["Ga", 0.8333, 1.0, 0.4277], ["Ga", 0.6667, 0.1667, 0.4277], ["Ga", 0.8333, 0.5, 0.4277], ["Ga", 0.0, 0.8333, 0.4277], ["Ga", 1.0, 0.3333, 0.4277], ["N", 0.0, 0.5, 0.4142], ["N", 0.1667, 0.8333, 0.4142], ["N", 0.0, 0.0, 0.4142], ["N", 0.1667, 0.3333, 0.4142], ["N", 0.3333, 0.6667, 0.4142], ["N", 0.3333, 0.1667, 0.4142], ["N", 0.5, 0.5, 0.4142], ["N", 0.6667, 0.8333, 0.4142], ["N", 0.5, 0.0, 0.4142], ["N", 0.6667, 0.3333, 0.4142], ["N", 0.8333, 0.6667, 0.4142], ["N", 0.8333, 0.1667, 0.4142], ["Ga", 0.0, 0.5, 0.3729], ["Ga", 0.1667, 0.8333, 0.3729], ["Ga", 0.0, 0.0, 0.3729], ["Ga", 0.1667, 0.3333, 0.3729], ["Ga", 0.3333, 0.6667, 0.3729], ["Ga", 0.3333, 0.1667, 0.3729], ["Ga", 0.5, 0.5, 0.3729], ["Ga", 0.6667, 0.8333, 0.3729], ["Ga", 0.5, 0.0, 0.3729], ["Ga", 0.6667, 0.3333, 0.3729], ["Ga", 0.8333, 0.6667, 0.3729], ["Ga", 0.8333, 0.1667, 0.3729], ["N", 0.1667, 0.6667, 0.3594], ["N", 0.3333, 1.0, 0.3594], ["N", 0.1667, 0.1667, 0.3594], ["N", 0.3333, 0.5, 0.3594], ["N", 0.5, 0.8333, 0.3594], ["N", 0.5, 0.3333, 0.3594], ["N", 0.6667, 0.6667, 0.3594], ["N", 0.8333, 1.0, 0.3594], ["N", 0.6667, 0.1667, 0.3594], ["N", 0.8333, 0.5, 0.3594], ["N", 0.0, 0.8333, 0.3594], ["N", 1.0, 0.3333, 0.3594], ["H", 0.3333, 1.0, 0.3379], ["H", 0.1667, 0.1667, 0.3379], ["H", 0.3333, 0.5, 0.3379], ["H", 0.5, 0.8333, 0.3379], ["H", 0.6667, 0.6667, 0.3379], ["H", 0.6667, 0.1667, 0.3379], ["H", 0.8333, 0.5, 0.3379], ["H", 0.0, 0.8333, 0.3379], ["H", 1.0, 0.3333, 0.3379], ["Ga", 0.9957, 0.4956, 0.0012], ["Ga", 0.159, 0.828, 0.0008], ["Ga", 0.9989, 0.9967, 0.0015], ["Ga", 0.1627, 0.3276, 0.0006], ["Ga", 0.3273, 0.6656, 0.999], ["Ga", 0.3279, 0.1637, 0.0009], ["Ga", 0.4922, 0.4966, 0.9989], ["Ga", 0.6608, 0.8301, 0.0005], ["Ga", 0.4941, 0.998, 0.0011], ["Ga", 0.6633, 0.3332, 0.0031], ["Ga", 0.8263, 0.6628, 0.0028], ["Ga", 0.8308, 0.1627, 0.0013], ["N", 0.1617, 0.6635, 0.0141], ["N", 0.3269, 0.9959, 0.0132], ["N", 0.1637, 0.1627, 0.0149], ["N", 0.3277, 0.4995, 0.0129], ["N", 0.4934, 0.8311, 0.0136], ["N", 0.4944, 0.3324, 0.0142], ["N", 0.6571, 0.662, 0.0134], ["N", 0.8304, 0.9953, 0.0138], ["N", 0.6633, 0.1643, 0.0141], ["N", 0.831, 0.4979, 0.0145], ["N", 0.9951, 0.8283, 0.0151], ["N", 0.9967, 0.3291, 0.0135], ["Ga", 0.1667, 0.6666, 0.0549], ["Ga", 0.3323, 0.9994, 0.0549], ["Ga", 0.1665, 0.1661, 0.0554], ["Ga", 0.3329, 0.5004, 0.0543], ["Ga", 0.4987, 0.8326, 0.0548], ["Ga", 0.4988, 0.3338, 0.0551], ["Ga", 0.6646, 0.6659, 0.0548], ["Ga", 0.8332, 0.9992, 0.0549], ["Ga", 0.6664, 0.1661, 0.0552], ["Ga", 0.8338, 0.5001, 0.0556], ["Ga", 0.0, 0.833, 0.0555], ["Ga", 0.0001, 0.3329, 0.0549], ["N", 0.0, 0.5, 0.0683], ["N", 0.1667, 0.8333, 0.0683], ["N", 0.0, 0.0, 0.0683], ["N", 0.1667, 0.3333, 0.0683], ["N", 0.3333, 0.6667, 0.0683], ["N", 0.3333, 0.1667, 0.0683], ["N", 0.5, 0.5, 0.0683], ["N", 0.6667, 0.8333, 0.0683], ["N", 0.5, 0.0, 0.0683], ["N", 0.6667, 0.3333, 0.0683], ["N", 0.8333, 0.6667, 0.0683], ["N", 0.8333, 0.1667, 0.0683], ["Ga", 0.0, 0.5, 0.1096], ["Ga", 0.1667, 0.8333, 0.1096], ["Ga", 0.0, 0.0, 0.1096], ["Ga", 0.1667, 0.3333, 0.1096], ["Ga", 0.3333, 0.6667, 0.1096], ["Ga", 0.3333, 0.1667, 0.1096], ["Ga", 0.5, 0.5, 0.1096], ["Ga", 0.6667, 0.8333, 0.1096], ["Ga", 0.5, 0.0, 0.1096], ["Ga", 0.6667, 0.3333, 0.1096], ["Ga", 0.8333, 0.6667, 0.1096], ["Ga", 0.8333, 0.1667, 0.1096], ["N", 0.1667, 0.6667, 0.1231], ["N", 0.3333, 1.0, 0.1231], ["N", 0.1667, 0.1667, 0.1231], ["N", 0.3333, 0.5, 0.1231], ["N", 0.5, 0.8333, 0.1231], ["N", 0.5, 0.3333, 0.1231], ["N", 0.6667, 0.6667, 0.1231], ["N", 0.8333, 1.0, 0.1231], ["N", 0.6667, 0.1667, 0.1231], ["N", 0.8333, 0.5, 0.1231], ["N", 0.0, 0.8333, 0.1231], ["N", 1.0, 0.3333, 0.1231], ["Ga", 0.1667, 0.6667, 0.1645], ["Ga", 0.3333, 1.0, 0.1645], ["Ga", 0.1667, 0.1667, 0.1645], ["Ga", 0.3333, 0.5, 0.1645], ["Ga", 0.5, 0.8333, 0.1645], ["Ga", 0.5, 0.3333, 0.1645], ["Ga", 0.6667, 0.6667, 0.1645], ["Ga", 0.8333, 1.0, 0.1645], ["Ga", 0.6667, 0.1667, 0.1645], ["Ga", 0.8333, 0.5, 0.1645], ["Ga", 0.0, 0.8333, 0.1645], ["Ga", 1.0, 0.3333, 0.1645], ["N", 0.0, 0.5, 0.178], ["N", 0.1667, 0.8333, 0.178], ["N", 0.0, 0.0, 0.178], ["N", 0.1667, 0.3333, 0.178], ["N", 0.3333, 0.6667, 0.178], ["N", 0.3333, 0.1667, 0.178], ["N", 0.5, 0.5, 0.178], ["N", 0.6667, 0.8333, 0.178], ["N", 0.5, 0.0, 0.178], ["N", 0.6667, 0.3333, 0.178], ["N", 0.8333, 0.6667, 0.178], ["N", 0.8333, 0.1667, 0.178], ["Ga", 0.0, 0.5, 0.2193], ["Ga", 0.1667, 0.8333, 0.2193], ["Ga", 0.0, 0.0, 0.2193], ["Ga", 0.1667, 0.3333, 0.2193], ["Ga", 0.3333, 0.6667, 0.2193], ["Ga", 0.3333, 0.1667, 0.2193], ["Ga", 0.5, 0.5, 0.2193], ["Ga", 0.6667, 0.8333, 0.2193], ["Ga", 0.5, 0.0, 0.2193], ["Ga", 0.6667, 0.3333, 0.2193], ["Ga", 0.8333, 0.6667, 0.2193], ["Ga", 0.8333, 0.1667, 0.2193], ["N", 0.1667, 0.6667, 0.2328], ["N", 0.3333, 1.0, 0.2328], ["N", 0.1667, 0.1667, 0.2328], ["N", 0.3333, 0.5, 0.2328], ["N", 0.5, 0.8333, 0.2328], ["N", 0.5, 0.3333, 0.2328], ["N", 0.6667, 0.6667, 0.2328], ["N", 0.8333, 1.0, 0.2328], ["N", 0.6667, 0.1667, 0.2328], ["N", 0.8333, 0.5, 0.2328], ["N", 0.0, 0.8333, 0.2328], ["N", 1.0, 0.3333, 0.2328], ["H", 0.3333, 1.0, 0.2543], ["H", 0.1667, 0.1667, 0.2543], ["H", 0.3333, 0.5, 0.2543], ["H", 0.5, 0.8333, 0.2543], ["H", 0.6667, 0.6667, 0.2543], ["H", 0.6667, 0.1667, 0.2543], ["H", 0.8333, 0.5, 0.2543], ["H", 0.0, 0.8333, 0.2543], ["H", 1.0, 0.3333, 0.2543], ["O", 0.958, 0.1831, 0.8939], ["Ta", 0.9377, 0.2981, 0.8202], ["O", 0.5566, 0.4349, 0.6829], ["O", 0.0009, 0.6906, 0.9175], ["O", 0.0183, 0.973, 0.964], ["O", 0.4798, 0.2842, 0.8331], ["O", 0.6351, 0.209, 0.8686], ["O", 0.0237, 0.475, 0.6311], ["O", 0.176, 0.2942, 0.9633], ["O", 0.2996, 0.3376, 0.851], ["O", 0.9867, 0.7828, 0.8635], ["Ta", 0.1356, 0.6403, 0.9409], ["O", 0.0261, 0.5812, 0.8461], ["Ta", 0.8647, 0.4869, 0.7117], ["O", 0.6569, 0.5331, 0.8256], ["O", 0.8911, 0.8839, 0.6764], ["Ta", 0.137, 0.2415, 0.8741], ["O", 0.059, 0.4324, 0.7936], ["O", 0.4997, 0.5538, 0.7375], ["O", 0.0097, 0.6706, 0.786], ["O", 0.4579, 0.4787, 0.9598], ["O", 0.9811, 0.1733, 0.677], ["Ta", 0.9916, 0.8543, 0.7047], ["O", 0.701, 0.9878, 0.9058], ["O", 0.3127, 0.1405, 0.6311], ["O", 0.7937, 0.354, 0.8201], ["O", 0.2628, 0.6468, 0.7479], ["Ta", 0.1317, 0.6099, 0.7776], ["O", 0.8782, 0.1917, 0.6322], ["O", 0.6374, 0.8491, 0.9625], ["Ta", 0.3136, 0.9877, 0.6545], ["O", 0.4642, 0.2946, 0.9164], ["O", 0.7761, 0.5082, 0.8705], ["O", 0.2537, 0.6744, 0.6971], ["O", 0.8819, 0.8591, 0.9131], ["O", 0.1789, 0.3359, 0.6314], ["O", 0.993, 0.4334, 0.6887], ["O", 0.7794, 0.8736, 0.86], ["O", 0.003, 0.4956, 0.962], ["O", 0.9774, 0.0081, 0.628], ["Ta", 0.8192, 0.967, 0.8236], ["O", 0.0929, 0.0061, 0.7302], ["O", 0.282, 0.7079, 0.8041], ["O", 0.1671, 0.9217, 0.684], ["O", 0.1881, 0.8513, 0.6302], ["Ta", 0.352, 0.3839, 0.7523], ["O", 0.0037, 0.489, 0.7395], ["O", 0.6908, 0.9816, 0.6759], ["O", 0.2473, 0.3544, 0.9065], ["O", 0.3935, 0.4534, 0.7909], ["Ta", 0.1608, 0.505, 0.713], ["Ta", 0.8586, 0.0155, 0.6556], ["O", 0.9071, 0.1403, 0.8004], ["Ta", 0.692, 0.5098, 0.6498], ["Ta", 0.6108, 0.7277, 0.7183], ["O", 0.3686, 0.2746, 0.7225], ["Ta", 0.5552, 0.2773, 0.7048], ["O", 0.4587, 0.6128, 0.8411], ["O", 0.7975, 0.787, 0.7243], ["O", 0.8874, 0.3721, 0.8916], ["O", 0.1329, 0.0779, 0.8908], ["Ta", 0.2781, 0.0748, 0.7443], ["O", 0.8147, 0.1396, 0.9624], ["O", 0.6894, 0.364, 0.6309], ["Ta", 0.3239, 0.3276, 0.9397], ["O", 0.6797, 0.8904, 0.629], ["O", 0.4145, 0.9167, 0.6791], ["O", 0.2583, 0.9083, 0.7563], ["O", 0.5092, 0.48, 0.6322], ["O", 0.4795, 0.9907, 0.6315], ["O", 0.8327, 0.5661, 0.6783], ["O", 0.1387, 0.5806, 0.9045], ["O", 0.2111, 0.4141, 0.6831], ["O", 0.6529, 0.3436, 0.9643], ["Ta", 0.9575, 0.9238, 0.8759], ["O", 0.4612, 0.1083, 0.7294], ["O", 0.3944, 0.7049, 0.6316], ["O", 0.5324, 0.7152, 0.6824], ["O", 0.7208, 0.2941, 0.693], ["O", 0.2983, 0.6767, 0.9606], ["Ta", 0.5313, 0.2113, 0.9404], ["O", 0.798, 0.1336, 0.8475], ["Ta", 0.5202, 0.852, 0.6555], ["Y", 0.3805, 0.8561, 0.725], ["O", 0.5663, 0.8433, 0.7367], ["O", 0.4171, 0.1695, 0.677], ["O", 0.3507, 0.1759, 0.9615], ["O", 0.8696, 0.8493, 0.8076], ["O", 0.8, 0.6686, 0.6287], ["Ta", 0.9707, 0.5634, 0.8822], ["O", 0.2985, 0.1995, 0.7727], ["O", 0.818, 0.6765, 0.9641], ["O", 0.5057, 0.025, 0.961], ["O", 0.9779, 0.6913, 0.7196], ["O", 0.4222, 0.8453, 0.858], ["Ta", 0.4546, 0.4478, 0.8269], ["O", 0.6249, 0.8896, 0.8135], ["O", 0.1294, 0.8014, 0.9613], ["O", 0.0132, 0.0723, 0.8467], ["O", 0.196, 0.3838, 0.7415], ["Ta", 0.783, 0.1713, 0.886], ["Y", 0.8925, 0.6727, 0.8222], ["Ta", 0.6628, 0.3533, 0.8459], ["O", 0.0647, 0.3391, 0.8487], ["Ta", 0.4428, 0.7666, 0.8282], ["O", 0.6555, 0.1731, 0.9206], ["Y", 0.3423, 0.3267, 0.6604], ["Ta", 0.0385, 0.3462, 0.6546], ["O", 0.6969, 0.4299, 0.7318], ["Ta", 0.6627, 0.0063, 0.9433], ["Ta", 0.9587, 0.8099, 0.943]]}, "structure_after_r2scan": {"lattice_angstrom": [[9.567, 5.524, 0.0], [-9.567, 5.524, 0.0], [0.0, 0.0, 47.379]], "sites_fractional": [["Ga", 0.001, 0.4941, 0.5928], ["Ga", 0.1654, 0.8306, 0.5923], ["Ga", 0.9993, 0.998, 0.5897], ["Ga", 0.1657, 0.3292, 0.5917], ["Ga", 0.3356, 0.6657, 0.5923], ["Ga", 0.3295, 0.1586, 0.5925], ["Ga", 0.4982, 0.4953, 0.5929], ["Ga", 0.6665, 0.8357, 0.5909], ["Ga", 0.4961, 0.9961, 0.5926], ["Ga", 0.6674, 0.3307, 0.5911], ["Ga", 0.8304, 0.6663, 0.5911], ["Ga", 0.836, 0.1644, 0.5933], ["N", 0.1668, 0.6634, 0.5796], ["N", 0.3317, 0.9959, 0.5779], ["N", 0.1677, 0.1648, 0.578], ["N", 0.333, 0.4974, 0.5792], ["N", 0.4992, 0.833, 0.578], ["N", 0.4979, 0.3279, 0.5788], ["N", 0.6615, 0.6653, 0.5785], ["N", 0.832, 0.9996, 0.5774], ["N", 0.6672, 0.1628, 0.5799], ["N", 0.8362, 0.4997, 0.5789], ["N", 0.9991, 0.8296, 0.5783], ["N", 0.9997, 0.3285, 0.5779], ["Ga", 0.1667, 0.6662, 0.538], ["Ga", 0.3334, 0.9998, 0.5374], ["Ga", 0.1675, 0.167, 0.5372], ["Ga", 0.3335, 0.4998, 0.5378], ["Ga", 0.4998, 0.8336, 0.5373], ["Ga", 0.4993, 0.3324, 0.5377], ["Ga", 0.6654, 0.6665, 0.5374], ["Ga", 0.8329, 0.0005, 0.537], ["Ga", 0.6669, 0.1656, 0.5381], ["Ga", 0.8344, 0.5002, 0.5376], ["Ga", 0.0002, 0.8326, 0.5373], ["Ga", 0.9998, 0.3324, 0.5374], ["N", 0.0, 0.5, 0.5239], ["N", 0.1667, 0.8333, 0.5239], ["N", 0.0, 0.0, 0.5239], ["N", 0.1667, 0.3333, 0.5239], ["N", 0.3333, 0.6667, 0.5239], ["N", 0.3333, 0.1667, 0.5239], ["N", 0.5, 0.5, 0.5239], ["N", 0.6667, 0.8333, 0.5239], ["N", 0.5, 0.0, 0.5239], ["N", 0.6667, 0.3333, 0.5239], ["N", 0.8333, 0.6667, 0.5239], ["N", 0.8333, 0.1667, 0.5239], ["Ga", 0.0, 0.5, 0.4826], ["Ga", 0.1667, 0.8333, 0.4826], ["Ga", 0.0, 0.0, 0.4826], ["Ga", 0.1667, 0.3333, 0.4826], ["Ga", 0.3333, 0.6667, 0.4826], ["Ga", 0.3333, 0.1667, 0.4826], ["Ga", 0.5, 0.5, 0.4826], ["Ga", 0.6667, 0.8333, 0.4826], ["Ga", 0.5, 0.0, 0.4826], ["Ga", 0.6667, 0.3333, 0.4826], ["Ga", 0.8333, 0.6667, 0.4826], ["Ga", 0.8333, 0.1667, 0.4826], ["N", 0.1667, 0.6667, 0.4691], ["N", 0.3333, 1.0, 0.4691], ["N", 0.1667, 0.1667, 0.4691], ["N", 0.3333, 0.5, 0.4691], ["N", 0.5, 0.8333, 0.4691], ["N", 0.5, 0.3333, 0.4691], ["N", 0.6667, 0.6667, 0.4691], ["N", 0.8333, 1.0, 0.4691], ["N", 0.6667, 0.1667, 0.4691], ["N", 0.8333, 0.5, 0.4691], ["N", 0.0, 0.8333, 0.4691], ["N", 1.0, 0.3333, 0.4691], ["Ga", 0.1667, 0.6667, 0.4277], ["Ga", 0.3333, 1.0, 0.4277], ["Ga", 0.1667, 0.1667, 0.4277], ["Ga", 0.3333, 0.5, 0.4277], ["Ga", 0.5, 0.8333, 0.4277], ["Ga", 0.5, 0.3333, 0.4277], ["Ga", 0.6667, 0.6667, 0.4277], ["Ga", 0.8333, 1.0, 0.4277], ["Ga", 0.6667, 0.1667, 0.4277], ["Ga", 0.8333, 0.5, 0.4277], ["Ga", 0.0, 0.8333, 0.4277], ["Ga", 1.0, 0.3333, 0.4277], ["N", 0.0, 0.5, 0.4142], ["N", 0.1667, 0.8333, 0.4142], ["N", 0.0, 0.0, 0.4142], ["N", 0.1667, 0.3333, 0.4142], ["N", 0.3333, 0.6667, 0.4142], ["N", 0.3333, 0.1667, 0.4142], ["N", 0.5, 0.5, 0.4142], ["N", 0.6667, 0.8333, 0.4142], ["N", 0.5, 0.0, 0.4142], ["N", 0.6667, 0.3333, 0.4142], ["N", 0.8333, 0.6667, 0.4142], ["N", 0.8333, 0.1667, 0.4142], ["Ga", 0.0, 0.5, 0.3729], ["Ga", 0.1667, 0.8333, 0.3729], ["Ga", 0.0, 0.0, 0.3729], ["Ga", 0.1667, 0.3333, 0.3729], ["Ga", 0.3333, 0.6667, 0.3729], ["Ga", 0.3333, 0.1667, 0.3729], ["Ga", 0.5, 0.5, 0.3729], ["Ga", 0.6667, 0.8333, 0.3729], ["Ga", 0.5, 0.0, 0.3729], ["Ga", 0.6667, 0.3333, 0.3729], ["Ga", 0.8333, 0.6667, 0.3729], ["Ga", 0.8333, 0.1667, 0.3729], ["N", 0.1667, 0.6667, 0.3594], ["N", 0.3333, 1.0, 0.3594], ["N", 0.1667, 0.1667, 0.3594], ["N", 0.3333, 0.5, 0.3594], ["N", 0.5, 0.8333, 0.3594], ["N", 0.5, 0.3333, 0.3594], ["N", 0.6667, 0.6667, 0.3594], ["N", 0.8333, 1.0, 0.3594], ["N", 0.6667, 0.1667, 0.3594], ["N", 0.8333, 0.5, 0.3594], ["N", 0.0, 0.8333, 0.3594], ["N", 1.0, 0.3333, 0.3594], ["H", 0.3333, 1.0, 0.3379], ["H", 0.1667, 0.1667, 0.3379], ["H", 0.3333, 0.5, 0.3379], ["H", 0.5, 0.8333, 0.3379], ["H", 0.6667, 0.6667, 0.3379], ["H", 0.6667, 0.1667, 0.3379], ["H", 0.8333, 0.5, 0.3379], ["H", 0.0, 0.8333, 0.3379], ["H", 1.0, 0.3333, 0.3379], ["Ga", 0.0, 0.4988, 0.0004], ["Ga", 0.1635, 0.8317, 0.0011], ["Ga", 0.0029, 0.0003, 0.0014], ["Ga", 0.1675, 0.3305, 0.9998], ["Ga", 0.3319, 0.6694, 0.9992], ["Ga", 0.3322, 0.1667, 0.0002], ["Ga", 0.4969, 0.5004, 0.9992], ["Ga", 0.6651, 0.8344, 0.9995], ["Ga", 0.4989, 0.001, 0.0001], ["Ga", 0.6673, 0.3361, 0.0024], ["Ga", 0.8299, 0.6662, 0.0018], ["Ga", 0.8347, 0.1663, 0.0011], ["N", 0.1651, 0.6663, 0.0141], ["N", 0.332, 0.9994, 0.013], ["N", 0.1682, 0.166, 0.0146], ["N", 0.3315, 0.5025, 0.0129], ["N", 0.4985, 0.8349, 0.0133], ["N", 0.4987, 0.3353, 0.014], ["N", 0.6621, 0.6666, 0.0131], ["N", 0.8342, 0.9987, 0.0136], ["N", 0.6669, 0.1672, 0.0139], ["N", 0.8351, 0.5015, 0.0139], ["N", 0.9983, 0.831, 0.015], ["N", 0.0014, 0.3327, 0.0131], ["Ga", 0.1668, 0.6667, 0.0549], ["Ga", 0.3332, 0.0, 0.0547], ["Ga", 0.1671, 0.1668, 0.0551], ["Ga", 0.3331, 0.5006, 0.0542], ["Ga", 0.4995, 0.8333, 0.0545], ["Ga", 0.4992, 0.3339, 0.0549], ["Ga", 0.6654, 0.6666, 0.0546], ["Ga", 0.8334, 0.9994, 0.0548], ["Ga", 0.6666, 0.1663, 0.055], ["Ga", 0.8343, 0.5006, 0.0551], ["Ga", 0.0001, 0.8332, 0.0554], ["Ga", 0.0007, 0.3334, 0.0546], ["N", 0.0, 0.5, 0.0683], ["N", 0.1667, 0.8333, 0.0683], ["N", 0.0, 0.0, 0.0683], ["N", 0.1667, 0.3333, 0.0683], ["N", 0.3333, 0.6667, 0.0683], ["N", 0.3333, 0.1667, 0.0683], ["N", 0.5, 0.5, 0.0683], ["N", 0.6667, 0.8333, 0.0683], ["N", 0.5, 0.0, 0.0683], ["N", 0.6667, 0.3333, 0.0683], ["N", 0.8333, 0.6667, 0.0683], ["N", 0.8333, 0.1667, 0.0683], ["Ga", 0.0, 0.5, 0.1096], ["Ga", 0.1667, 0.8333, 0.1096], ["Ga", 0.0, 0.0, 0.1096], ["Ga", 0.1667, 0.3333, 0.1096], ["Ga", 0.3333, 0.6667, 0.1096], ["Ga", 0.3333, 0.1667, 0.1096], ["Ga", 0.5, 0.5, 0.1096], ["Ga", 0.6667, 0.8333, 0.1096], ["Ga", 0.5, 0.0, 0.1096], ["Ga", 0.6667, 0.3333, 0.1096], ["Ga", 0.8333, 0.6667, 0.1096], ["Ga", 0.8333, 0.1667, 0.1096], ["N", 0.1667, 0.6667, 0.1231], ["N", 0.3333, 1.0, 0.1231], ["N", 0.1667, 0.1667, 0.1231], ["N", 0.3333, 0.5, 0.1231], ["N", 0.5, 0.8333, 0.1231], ["N", 0.5, 0.3333, 0.1231], ["N", 0.6667, 0.6667, 0.1231], ["N", 0.8333, 1.0, 0.1231], ["N", 0.6667, 0.1667, 0.1231], ["N", 0.8333, 0.5, 0.1231], ["N", 0.0, 0.8333, 0.1231], ["N", 1.0, 0.3333, 0.1231], ["Ga", 0.1667, 0.6667, 0.1645], ["Ga", 0.3333, 1.0, 0.1645], ["Ga", 0.1667, 0.1667, 0.1645], ["Ga", 0.3333, 0.5, 0.1645], ["Ga", 0.5, 0.8333, 0.1645], ["Ga", 0.5, 0.3333, 0.1645], ["Ga", 0.6667, 0.6667, 0.1645], ["Ga", 0.8333, 1.0, 0.1645], ["Ga", 0.6667, 0.1667, 0.1645], ["Ga", 0.8333, 0.5, 0.1645], ["Ga", 0.0, 0.8333, 0.1645], ["Ga", 1.0, 0.3333, 0.1645], ["N", 0.0, 0.5, 0.178], ["N", 0.1667, 0.8333, 0.178], ["N", 0.0, 0.0, 0.178], ["N", 0.1667, 0.3333, 0.178], ["N", 0.3333, 0.6667, 0.178], ["N", 0.3333, 0.1667, 0.178], ["N", 0.5, 0.5, 0.178], ["N", 0.6667, 0.8333, 0.178], ["N", 0.5, 0.0, 0.178], ["N", 0.6667, 0.3333, 0.178], ["N", 0.8333, 0.6667, 0.178], ["N", 0.8333, 0.1667, 0.178], ["Ga", 0.0, 0.5, 0.2193], ["Ga", 0.1667, 0.8333, 0.2193], ["Ga", 0.0, 0.0, 0.2193], ["Ga", 0.1667, 0.3333, 0.2193], ["Ga", 0.3333, 0.6667, 0.2193], ["Ga", 0.3333, 0.1667, 0.2193], ["Ga", 0.5, 0.5, 0.2193], ["Ga", 0.6667, 0.8333, 0.2193], ["Ga", 0.5, 0.0, 0.2193], ["Ga", 0.6667, 0.3333, 0.2193], ["Ga", 0.8333, 0.6667, 0.2193], ["Ga", 0.8333, 0.1667, 0.2193], ["N", 0.1667, 0.6667, 0.2328], ["N", 0.3333, 1.0, 0.2328], ["N", 0.1667, 0.1667, 0.2328], ["N", 0.3333, 0.5, 0.2328], ["N", 0.5, 0.8333, 0.2328], ["N", 0.5, 0.3333, 0.2328], ["N", 0.6667, 0.6667, 0.2328], ["N", 0.8333, 1.0, 0.2328], ["N", 0.6667, 0.1667, 0.2328], ["N", 0.8333, 0.5, 0.2328], ["N", 0.0, 0.8333, 0.2328], ["N", 1.0, 0.3333, 0.2328], ["H", 0.3333, 1.0, 0.2543], ["H", 0.1667, 0.1667, 0.2543], ["H", 0.3333, 0.5, 0.2543], ["H", 0.5, 0.8333, 0.2543], ["H", 0.6667, 0.6667, 0.2543], ["H", 0.6667, 0.1667, 0.2543], ["H", 0.8333, 0.5, 0.2543], ["H", 0.0, 0.8333, 0.2543], ["H", 1.0, 0.3333, 0.2543], ["O", 0.9963, 0.2255, 0.8941], ["Ta", 0.9906, 0.3554, 0.8205], ["O", 0.5446, 0.4115, 0.6817], ["O", 0.0207, 0.706, 0.9174], ["O", 0.0255, 0.9811, 0.9639], ["O", 0.5147, 0.3108, 0.8299], ["O", 0.6733, 0.242, 0.8669], ["O", 0.0164, 0.4567, 0.6299], ["O", 0.1902, 0.304, 0.9626], ["O", 0.3402, 0.3658, 0.8525], ["O", 0.0411, 0.817, 0.8638], ["Ta", 0.1497, 0.6518, 0.9412], ["O", 0.0588, 0.5881, 0.8459], ["Ta", 0.8461, 0.4601, 0.7114], ["O", 0.684, 0.5609, 0.8231], ["O", 0.92, 0.8736, 0.6743], ["Ta", 0.174, 0.2764, 0.875], ["O", 0.1122, 0.4942, 0.7955], ["O", 0.5055, 0.559, 0.733], ["O", 0.025, 0.6942, 0.7913], ["O", 0.4748, 0.4887, 0.9602], ["O", 0.9666, 0.1489, 0.6766], ["Ta", 0.9911, 0.8375, 0.7069], ["O", 0.7467, 0.0173, 0.9059], ["O", 0.3084, 0.1283, 0.631], ["O", 0.8234, 0.3754, 0.8176], ["O", 0.2242, 0.6447, 0.7486], ["Ta", 0.1824, 0.6839, 0.7842], ["O", 0.8652, 0.169, 0.6325], ["O", 0.6518, 0.8606, 0.9614], ["Ta", 0.3128, 0.9735, 0.6549], ["O", 0.4777, 0.3032, 0.9164], ["O", 0.8148, 0.5451, 0.866], ["O", 0.2337, 0.6491, 0.6967], ["O", 0.9098, 0.8749, 0.9116], ["O", 0.1703, 0.3207, 0.631], ["O", 0.9777, 0.4135, 0.6859], ["O", 0.8327, 0.893, 0.8564], ["O", 0.0147, 0.5033, 0.9613], ["O", 0.9719, 0.9926, 0.627], ["Ta", 0.8764, 0.0181, 0.8228], ["O", 0.0939, 0.992, 0.7323], ["O", 0.3451, 0.7787, 0.8074], ["O", 0.179, 0.8941, 0.6886], ["O", 0.1782, 0.843, 0.6309], ["Ta", 0.3695, 0.396, 0.7508], ["O", 0.9698, 0.4379, 0.736], ["O", 0.6891, 0.9031, 0.682], ["O", 0.2824, 0.3911, 0.9073], ["O", 0.4184, 0.467, 0.7895], ["Ta", 0.1388, 0.4815, 0.7135], ["Ta", 0.8571, 0.9893, 0.6557], ["O", 0.9646, 0.197, 0.8013], ["Ta", 0.6814, 0.4916, 0.6495], ["Ta", 0.6126, 0.744, 0.713], ["O", 0.3613, 0.2631, 0.7235], ["Ta", 0.5395, 0.257, 0.7054], ["O", 0.496, 0.6451, 0.8384], ["O", 0.7972, 0.7881, 0.7217], ["O", 0.9076, 0.4004, 0.8932], ["O", 0.1683, 0.1112, 0.8934], ["Ta", 0.2749, 0.0682, 0.7485], ["O", 0.8258, 0.1525, 0.9621], ["O", 0.6802, 0.3487, 0.63], ["Ta", 0.3421, 0.3403, 0.9396], ["O", 0.672, 0.8781, 0.63], ["O", 0.4208, 0.8984, 0.6781], ["O", 0.2551, 0.8979, 0.7625], ["O", 0.4982, 0.4644, 0.6316], ["O", 0.47, 0.9771, 0.6313], ["O", 0.8229, 0.5422, 0.677], ["O", 0.1669, 0.6054, 0.9044], ["O", 0.1895, 0.3889, 0.6832], ["O", 0.6657, 0.3481, 0.9636], ["Ta", 0.0038, 0.9527, 0.8766], ["O", 0.4432, 0.0874, 0.7299], ["O", 0.3808, 0.6884, 0.6302], ["O", 0.492, 0.6659, 0.6798], ["O", 0.7016, 0.267, 0.6931], ["O", 0.3114, 0.6886, 0.961], ["Ta", 0.541, 0.2147, 0.9401], ["O", 0.8435, 0.1684, 0.8484], ["Ta", 0.5071, 0.8143, 0.6557], ["Y", 0.347, 0.8384, 0.7224], ["O", 0.5396, 0.8312, 0.733], ["O", 0.397, 0.1482, 0.6778], ["O", 0.3614, 0.1806, 0.9611], ["O", 0.9216, 0.9041, 0.8035], ["O", 0.7863, 0.6536, 0.6287], ["Ta", 0.0013, 0.5873, 0.8813], ["O", 0.3063, 0.2048, 0.7742], ["O", 0.8256, 0.6827, 0.963], ["O", 0.5167, 0.0312, 0.9602], ["O", 0.9624, 0.6658, 0.7202], ["O", 0.4944, 0.8905, 0.8622], ["Ta", 0.4829, 0.4731, 0.8255], ["O", 0.6803, 0.9366, 0.814], ["O", 0.1399, 0.8113, 0.9616], ["O", 0.0587, 0.1078, 0.8478], ["O", 0.211, 0.3963, 0.7417], ["Ta", 0.8152, 0.1997, 0.8859], ["Y", 0.9079, 0.7189, 0.824], ["Ta", 0.6965, 0.3811, 0.843], ["O", 0.1121, 0.3761, 0.8493], ["Ta", 0.5028, 0.816, 0.8306], ["O", 0.6592, 0.1732, 0.9186], ["Y", 0.3314, 0.3132, 0.6607], ["Ta", 0.0254, 0.3276, 0.6543], ["O", 0.6766, 0.4083, 0.7313], ["Ta", 0.6801, 0.0189, 0.9418], ["Ta", 0.971, 0.8187, 0.943]]}, "definitions": "The barrier for holes is the channel's valence edge less the insulator's, and that for electrons is the insulator's conduction edge less the channel's. By our own rule, the glass's valence edge passes over one filled level for every 20 anions, which in oxides usually puts it 0.2 to 0.7 eV under the highest, and with nitrogen can put it further. Its conduction edge passes over up to as many empty levels that are spread over fewer than ten atoms.", "run_times": ["r²SCAN and HSE06 on the channel's crystal (4 atoms): 11 s on 16 vCPUs (Intel Xeon).", "melt, quench and vibrations of the glass with PET-MAD, 6 runs (102 atoms): 2,096 to 2,597 s each on 4 vCPUs (AMD EPYC).", "r²SCAN relaxation of the glass in the DFT code, 6 runs (102 atoms): 348 to 755 s each on 16 vCPUs (AMD EPYC).", "levels of the glass in the DFT code, once with HSE06 and twice with dielectric-dependent PBE0, 6 runs (102 atoms): 241 to 563 s each on 16 vCPUs (AMD EPYC).", "melt and quench of the insulator on the channel with PET-MAD, 10 runs (279 atoms): 862 to 1,894 s each on 16 vCPUs (AMD EPYC, Intel Xeon).", "r²SCAN relaxation of the stack in the DFT code, 10 runs (369 atoms): 432 to 1,360 s each on 16 vCPUs (AMD EPYC, Intel Xeon)."]}